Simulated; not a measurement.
{"material": "amorphous Sn₆₈Zn₃₂ oxide", "family": "amorphous oxide semiconductors", "design": {"base": "Sn", "second": "Zn", "second_percent": 32, "third": null, "third_percent": 0, "fourth": null, "fourth_percent": 0}, "nominal_atomic_percent": {"O": 62.69, "Sn": 25.37, "Zn": 11.94}, "method": "One cell of this glass, which learned potentials quenched from the melt and DFT then relaxed. One cell's values scatter about the glass's. Springs kept the hot anions from pairing. So fast a quench leaves more disorder than a real glass has, and the composition may really crystallise or unmix. VASP then calculated the cells in r²SCAN+rVV10 at one k-point, without spin. A cell counts as relaxed if no force is over 0.15 eV/Å. A learned potential proposes how the ions follow a strain or a field, and directions in which it slides are pinned. That can leave one cell's modulus a fifth too high. The moduli are Voigt's averages, an upper bound. Neighbours are counted within 1.32 times the cation's usual distance to its three nearest anions, and their means are over the cations. The mean bond length averages each kind of bond's median. The formation energy is from the elements' crystals and molecules, whose runs had their own cutoff and k-meshes, with no correction. The electrons' responses are plain r²SCAN's. ε∞ is from our DFT code, by perturbation theory on a 3×3×3 mesh, with the cells as VASP had relaxed them. The ions' part of κ is VASP's, with Born charges from a finite field at one k-point. The spectrum is VASP's, of independent electrons on a 3×3×3 mesh, with the empty bands raised by HSE06's shift. Tauc's line is fitted where α is 30,000 to 200,000 per cm, and no gap is given where it ends well below the cells' lowest transitions. The index is at 633 nm, from our DFT code's ε∞, with that spectrum's dispersion.", "check_against_measurements": {"summary": "Against measurements on dense films and bulk glasses of oxides and oxynitrides, this method's mean error, and its root-mean-square error in a change, were: density 1% low and 5% (45 cases); Young's modulus 18% low and 21% (29 cases); index 1% high and 3% (34 cases); dielectric constant κ 3% low and 37% (76 cases); Tauc gap 13% low and 23% (31 cases, and 1 with no value). Over amorphous materials of all sorts, they were 1% high and 2% for 50 bond lengths, and 1% high and 13% for 53 coordination numbers. No formation energy or thermal conductivity was compared. Those cases had ε∞ from VASP's finite field at one k-point, so the index and κ with our DFT code's ε∞ haven't been compared with measurements.", "properties": {"density": {"bar": "met", "least_change_taken_as_resolved": "12%"}, "Young's modulus": {"bar": "missed, with an error in a change of 21% (23% among films), against a bar of 11% and 64% for predicting no change", "least_change_taken_as_resolved": "26%"}, "refractive index": {"bar": "missed, with an error in a change of 4.1% among films, against a bar of 3.5% and 19% for predicting no change", "least_change_taken_as_resolved": "7%"}, "dielectric constant κ": {"bar": "missed, with an error in a change of 37% (45% among films), against a bar of 15% and 90% for predicting no change", "least_change_taken_as_resolved": "57%"}, "mean bond length": {"bar": "missed, with an error in a change of 2.7% among films, against a bar of 2% and 22% for predicting no change", "least_change_taken_as_resolved": "4%"}, "mean coordination number": {"bar": "missed, with an error in a change of 13% (15% among films), against a bar of 10% and 69% for predicting no change", "least_change_taken_as_resolved": "17%"}}}, "atoms_in_the_cell": {"O": 64, "Sn": 26, "Zn": 12}, "density_g_per_cm3": 6.289, "youngs_modulus_gpa": 104.38, "mean_coordination": 5.368, "mean_bond_length_angstrom": 2.055, "formation_energy_ev_per_atom": -1.708, "static_dielectric_constant": 14.527, "refractive_index": 2.106, "bulk_modulus_gpa": 107.613, "shear_modulus_gpa": 38.996, "electronic_dielectric_constant": 4.212, "hse06_gap_between_levels_at_gamma_ev": 2.211, "failures": [], "structure_from_the_learned_potential": {"cubic_cell_side_angstrom": 10.921, "positions_angstrom": {"O": [[3.445, 9.416, 9.343], [5.246, 1.352, 4.794], [8.324, 0.412, 2.554], [0.986, 3.107, 1.519], [9.062, 3.795, 8.034], [0.763, 4.559, 6.108], [4.556, 2.937, 2.461], [2.294, 2.531, 8.757], [2.649, 5.457, 7.877], [6.332, 1.424, 7.521], [5.221, 9.776, 0.324], [9.655, 6.764, 1.196], [5.007, 7.353, 7.772], [7.883, 10.485, 10.693], [0.603, 10.338, 8.136], [0.291, 2.07, 6.749], [1.397, 7.141, 10.171], [2.32, 7.955, 1.686], [3.054, 5.467, 2.243], [10.768, 10.668, 5.222], [0.852, 6.284, 3.42], [5.39, 4.169, 8.728], [8.308, 8.416, 7.312], [6.273, 4.902, 0.985], [8.748, 3.245, 1.193], [6.452, 4.861, 6.563], [2.421, 2.783, 4.12], [7.591, 6.173, 2.942], [3.506, 0.148, 2.269], [6.642, 7.159, 5.316], [10.587, 2.063, 10.007], [3.93, 3.545, 6.415], [6.326, 9.747, 8.602], [1.866, 8.231, 7.495], [10.392, 2.564, 4.28], [4.702, 1.119, 9.434], [0.024, 4.627, 10.33], [7.181, 7.702, 10.052], [7.868, 10.76, 5.117], [1.708, 10.246, 0.19], [4.783, 7.334, 3.028], [5.169, 4.953, 4.234], [10.542, 6.402, 7.988], [9.008, 5.305, 5.377], [2.914, 4.438, 10.617], [7.399, 2.651, 9.708], [8.118, 2.558, 6.041], [7.201, 3.285, 3.581], [4.858, 9.706, 6.036], [5.904, 9.928, 3.315], [1.119, 0.74, 2.955], [6.216, 1.317, 0.86], [10.726, 9.235, 2.637], [4.568, 6.857, 10.764], [10.893, 7.641, 5.598], [2.856, 0.531, 5.645], [10.172, 8.538, 9.841], [8.523, 5.497, 10.146], [3.013, 6.744, 5.523], [7.254, 8.368, 1.662], [8.723, 0.247, 8.467], [2.92, 1.833, 0.272], [8.709, 8.357, 3.996], [2.624, 9.157, 3.995]], "Sn": [[9.921, 3.579, 6.06], [1.375, 3.13, 10.433], [6.699, 0.747, 9.505], [4.555, 5.361, 7.31], [6.734, 3.06, 1.643], [1.068, 1.361, 4.964], [8.389, 9.186, 9.151], [3.654, 0.011, 10.769], [1.384, 9.036, 9.393], [4.369, 3.167, 4.509], [7.632, 6.493, 0.786], [9.201, 3.54, 10.118], [6.605, 7.99, 3.533], [10.358, 6.501, 9.992], [1.696, 9.819, 2.224], [9.369, 10.265, 3.866], [7.06, 3.36, 7.75], [2.613, 2.132, 2.216], [5.237, 8.324, 9.671], [7.135, 5.166, 4.669], [10.185, 7.299, 3.104], [2.792, 6.292, 0.426], [6.839, 10.377, 1.498], [1.253, 6.416, 6.7], [2.777, 7.066, 3.522], [4.167, 10.517, 4.24]], "Zn": [[3.593, 8.377, 6.66], [7.255, 1.533, 4.407], [4.62, 0.747, 6.822], [8.155, 0.601, 6.752], [6.452, 8.539, 6.723], [10.217, 2.902, 2.417], [4.972, 5.471, 2.303], [4.052, 3.074, 9.54], [10.661, 1.056, 8.391], [9.253, 6.953, 6.536], [0.447, 9.324, 6.468], [2.033, 3.534, 7.186]]}}, "structure_relaxed_by_dft": {"cubic_cell_side_angstrom": 10.893, "positions_angstrom": {"O": [[3.438, 9.378, 9.32], [5.24, 1.349, 4.784], [8.296, 0.43, 2.554], [0.985, 3.111, 1.522], [9.038, 3.787, 8.011], [0.763, 4.546, 6.078], [4.547, 2.932, 2.45], [2.272, 2.498, 8.731], [2.637, 5.436, 7.867], [6.319, 1.43, 7.498], [5.205, 9.749, 0.324], [9.636, 6.748, 1.195], [5.0, 7.33, 7.758], [7.868, 10.469, 10.668], [0.638, 10.332, 8.118], [0.272, 2.068, 6.733], [1.396, 7.117, 10.145], [2.306, 7.93, 1.684], [3.052, 5.435, 2.24], [10.746, 10.645, 5.204], [0.867, 6.242, 3.42], [5.38, 4.17, 8.714], [8.301, 8.417, 7.283], [6.254, 4.882, 0.956], [8.717, 3.236, 1.187], [6.434, 4.848, 6.54], [2.416, 2.781, 4.125], [7.546, 6.147, 2.918], [3.501, 0.153, 2.277], [6.624, 7.144, 5.307], [10.556, 2.047, 10.008], [3.927, 3.523, 6.416], [6.312, 9.726, 8.578], [1.861, 8.198, 7.478], [10.357, 2.558, 4.263], [4.667, 1.083, 9.357], [0.031, 4.615, 10.293], [7.176, 7.689, 10.023], [7.844, 10.702, 5.109], [1.704, 10.212, 0.195], [4.77, 7.321, 3.017], [5.137, 4.947, 4.229], [10.504, 6.379, 7.96], [8.99, 5.3, 5.338], [2.917, 4.42, 10.583], [7.369, 2.648, 9.693], [8.09, 2.56, 6.011], [7.175, 3.276, 3.562], [4.844, 9.692, 6.044], [5.883, 9.907, 3.309], [1.112, 0.748, 2.941], [6.168, 1.306, 0.843], [10.706, 9.204, 2.638], [4.571, 6.84, 10.761], [10.862, 7.626, 5.559], [2.837, 0.536, 5.64], [10.154, 8.521, 9.81], [8.496, 5.478, 10.115], [3.02, 6.711, 5.516], [7.243, 8.354, 1.655], [8.71, 0.26, 8.444], [2.922, 1.824, 0.271], [8.685, 8.328, 3.98], [2.623, 9.13, 4.002]], "Sn": [[9.889, 3.575, 6.038], [1.374, 3.117, 10.41], [6.68, 0.746, 9.472], [4.541, 5.353, 7.288], [6.703, 3.047, 1.624], [1.06, 1.369, 4.954], [8.378, 9.178, 9.122], [3.642, 0.004, 10.741], [1.383, 9.01, 9.368], [4.367, 3.152, 4.507], [7.61, 6.479, 0.779], [9.178, 3.525, 10.09], [6.586, 7.976, 3.524], [10.329, 6.484, 9.965], [1.7, 9.796, 2.229], [9.346, 10.236, 3.857], [7.036, 3.358, 7.731], [2.61, 2.14, 2.215], [5.229, 8.294, 9.64], [7.11, 5.15, 4.648], [10.175, 7.267, 3.118], [2.789, 6.269, 0.425], [6.818, 10.351, 1.494], [1.244, 6.397, 6.676], [2.782, 7.039, 3.518], [4.161, 10.5, 4.254]], "Zn": [[3.588, 8.348, 6.647], [7.239, 1.51, 4.378], [4.554, 0.749, 6.895], [8.136, 0.615, 6.726], [6.448, 8.562, 6.691], [10.177, 2.88, 2.401], [4.972, 5.448, 2.287], [4.045, 3.051, 9.5], [10.642, 1.063, 8.375], [9.215, 6.945, 6.504], [0.456, 9.309, 6.449], [2.024, 3.527, 7.175]]}}, "run_times": ["melt and quench on the learned potential PET-MAD-S 1.6, 3 runs (99 atoms): 2,217 to 3,724 s each on 16 vCPUs (Intel Xeon).", "r²SCAN response to a field in our DFT code, 4 runs (99 to 102 atoms): 28 to 36 s each on one H100."]}